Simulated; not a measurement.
{"formula": "HfVGaN", "space_group": "P-3m1", "property": "magnetic ground state among collinear orders", "method": {"name": "r²SCAN", "program": "dft", "known_error": "On metals of V to Ni other than oxides and halides in our tests, it told rightly whether a magnet has a net moment or is an antiferromagnet in 82 of 96, made strong magnets' net moments 14% too large on average, and gave moments to 13 of 22 that have no magnetic order. Its competing phases and elements may have used any of our builds. Put on one zero, their energies agreed within 0.13 meV per atom in nine of ten, but about one magnetic run in fifty ended in another state."}, "notes": ["The moments are spins alone, and a site's is that within a sphere whose radius is about 0.4 of its atom's shortest bond.", "The values with spin–orbit coupling rest on a further run, with no atom moved and the spins started along c. All the others leave it out.", "Plain r²SCAN's moments in the antiferromagnetic metals that we tested were about right where the measured ones are large, but 1 to 2 μB too high where those are about 2 μB or less. Plain r²SCAN also gives moments, small or large, to many metals that have no magnetic order."], "caution": "Some of these results are doubtful; see the notes after them.", "values": {"magnetic_order": "antiferromagnetic", "kind_of_order_is_decided_in_this_method": true, "net_moment_μB_per_formula_unit": 0.0, "site_moments_μB": {"V": [0.94, -0.94]}, "with_spin_orbit": {"sizes_of_spin_moments_μB": {"V": 0.95}}, "without_it_on_the_same_k_points": {"sizes_of_spin_moments_μB": {"V": 0.95}}, "list_of_orders": [{"order": "the ground state's order (spins opposed in all of the V–V pairs at 2.59 Å, all at 4.04 Å and none at 11.30 Å)", "energy_meV_per_magnetic_atom": -27}, {"order": "spins opposed in all of the V–V pairs at 2.59 Å, all at 4.04 Å and all at 11.30 Å", "energy_meV_per_magnetic_atom": -14.2}, {"order": "no moments", "energy_meV_per_magnetic_atom": 0}]}, "structure": {"cell": {"a": 3.115, "c": 13.092}, "sites": [["Hf", "2d", "1/3", "2/3", 0.0992], ["V", "2d", "1/3", "2/3", 0.4268], ["Ga", "2d", "1/3", "2/3", 0.7291], ["N", "1a", 0, 0, 0], ["N", "1b", 0, 0, 0.5]], "relaxed_in": "r²SCAN", "starting_structure": "a calculated one from the Open Quantum Materials Database"}, "ground_state": {"method": "r²SCAN", "program": "dft", "energy_above_hull_meV_per_atom": 114}, "notes_on_the_results": {"notes": ["By their coarse meshes of k-points, the list's energies can be several meV off.", "Spins are opposed in all of the V–V pairs at 2.63 Å and in none at 3.11 Å. The spins form (001) layers 1.9 to 11.2 Å apart, two up and two down. The pairs that N bridges at over 140° are V–N–V at 4.08 Å (180°), all opposed. Only some starts reach its moments, and DFT often gives such a metal moments that the real one lacks, so this one's may not be real.", "This is the lowest state found from 11 collinear starts. The list's distances and energies, per V, are from rougher runs with fewer k-points, on the structure relaxed from parallel spins. With the two compared states relaxed and with the full k-points, this state lies 34 meV per V below the state without moments."]}}